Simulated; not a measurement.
{"formula": "Cs2TlBiF6", "space_group": "Fm-3m", "property": "electric field gradients and quadrupole couplings", "method": {"name": "r²SCAN", "program": "dft", "known_error": "In our tests on 74 crystals, 83 quadrupole couplings of various elements lay typically 10% from the measured ones, and within 25% four times in five, though small ones can be far off."}, "notes": ["The gradients are for atoms at rest. Vzz is the tensor's principal value of largest size.", "Spin–orbit coupling is left out, which can move the gradients at and beside Tl and Bi. In our tests it moved some heavy elements' by next to nothing, and Bi's in Bi₂Se₃ by over half.", "The remaining notes are on the crystal's structure and ground state.", "A real form can lie above another if it is made at high pressure or temperature. DFT can also misrank two forms, as r²SCAN puts rutile above anatase, and hcp Co above bcc.", "Without spin–orbit coupling, the gap in r²SCAN of a compound of Pb, Bi or Po can be far wider than the real one, as it is in PbTe and Bi₂Te₃.", "With spin–orbit coupling a gap in r²SCAN is usually too narrow, so it needn't be nearer the real one than the gap without."], "values": {"sites": {"Cs": {"Vzz_1e21_V_per_m2": 0.0}, "Tl": {"Vzz_1e21_V_per_m2": 0.0}, "Bi": {"Vzz_1e21_V_per_m2": 0.0}, "F": {"Vzz_1e21_V_per_m2": 4.33, "asymmetry": 0.0, "Vzz_axis": "along ⟨100⟩ (towards a neighbouring Bi)"}}}, "structure": {"cell": {"a": 9.79}, "sites": [["Cs", "8c", 0.25, 0.25, 0.25], ["Tl", "4a", 0, 0, 0], ["Bi", "4b", 0.5, 0.5, 0.5], ["F", "24e", 0.2698, 0, 0]], "relaxed_in": "r²SCAN", "starting_structure": "a measured one from the Crystallography Open Database"}, "ground_state": {"method": "r²SCAN", "program": "dft", "energy_above_hull_meV_per_atom": 26, "magnetic_order": "none"}, "notes_on_the_results": {"notes": ["Among the atoms of F, Vzz lies along 3 different directions.", "By Löwdin's projections, F's p orbital along the axis of Vzz holds 1.81 electrons, and the two across it 1.91 each on average. These counts move charge from anions to cations, so they compare only between sites with like neighbours, and to about 0.03 electron. In our tests an imbalance of under 0.2 electron followed the gradient poorly.", "The remaining notes are on the crystal's structure and ground state.", "Another structure of this formula, one from Alexandria in space group P2_1/c, lies 14 meV per atom below the crystal."]}, "run_times": {"this_property": ["r²SCAN single point with electric field gradients (10 atoms, 6×6×6 k-mesh): 7 s on 4 vCPUs (AMD EPYC).", "r²SCAN single point (10 atoms, 6×6×6 k-mesh): 8 s on 4 vCPUs (AMD EPYC).", "Together these used 60 vCPU-seconds."]}}